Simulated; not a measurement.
{"formula": "CeGaBr", "space_group": "P-3m1", "property": "a calculation that gave no result", "of": {"calculation": "a calculation of field gradients", "settings": {"element": "Br", "spin_orbit": false}}, "method": {"name": "a calculation of field gradients, for the crystal as relaxed in r²SCAN+rVV10", "program": "dft"}, "notes": ["The remaining notes are on the crystal's structure and ground state.", "r²SCAN leaves the 4f electron of trivalent Ce at the Fermi level, which can make an insulator a metal. A partly filled 4f shell has several states in r²SCAN, and a calculation can end in one that is up to 0.1 eV per atom above the lowest.", "Beside the open 4f shell of trivalent Ce, Eu or Yb, the gap in r²SCAN+rVV10 usually opens at the 4f levels, and was 4 to 8 times too narrow in our tests on five oxides.", "r²SCAN+rVV10 can choose the wrong magnetic order, or give one to a crystal that really has none."], "caution": "The crystal's structure or ground state is in some doubt; see the notes after the results.", "structure": {"cell": {"a": 4.241, "c": 10.931}, "sites": [["Ce", "2c", 0, 0, 0.195], ["Ga", "2d", "1/3", "2/3", 0.0287], ["Br", "2d", "1/3", "2/3", 0.6386]], "relaxed_in": "r²SCAN+rVV10", "starting_structure": "a calculated one from the Open Quantum Materials Database"}, "ground_state": {"method": "r²SCAN+rVV10", "program": "dft", "energy_above_hull_meV_per_atom": 0, "magnetic_order": "antiferromagnetic", "kind_of_order_is_decided_in_this_method": false}, "notes_on_the_results": {"notes": ["The electrons settled in another state when they were calculated again.", "The remaining notes are on the crystal's structure and ground state.", "The magnetic order is undecided, since the states that were compared may fill their orbitals differently."]}, "run_times": {"this_calculation": ["r²SCAN+rVV10 single point with electric field gradients, 2 runs (12 atoms, 120 k-points, spin-polarised): 2.9 to 4.0 min each on 16 vCPUs."]}}